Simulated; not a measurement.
{"formula": "CsPSeS2", "space_group": "Immm", "property": "lattice thermal conductivity", "of": {"temperature_K": 300}, "method": {"name": "the phonons' Boltzmann equation with three-phonon, four-phonon and isotope scattering, and wave-like tunnelling between branches, on forces from r²SCAN+rVV10", "program": "The DFT code, phono3py 4.13 and FourPhonon 1.3, with our own scripts for the force constants", "known_error": "In our test of r²SCAN near 300 K on 7 crystals with such strongly damped phonons, it was typically a factor of 1.4 from the measured value, and mostly too low."}, "notes": ["The crystal is taken as perfectly ordered, and any mixing of its elements on one kind of site, as in a solid solution, would usually lower the conductivity, and greatly if their masses differ widely.", "The conductivity is a mean over directions, for the perfect lattice as it is at 0 K, whether or not that survives to this temperature.", "The force constants were fitted to the forces in 128 randomly displaced supercells, with Born charges found by perturbation theory with r²SCAN.", "The strongest bonds set the cubic forces' share, which says little of a loosely held atom.", "The carriers' medians are weighted by the heat that each mode carries, and that of the free path needn't be the product of the other two. These medians follow whichever modes still carry the heat, so more scattering can raise them.", "The carriers' speed along a direction is only its part that way, and the figures that name no direction are of the mean.", "Branches are counted from the lowest at each wavevector.", "The phonons' mesh has 882 wavevectors, and a listed mode's share of the heat is that of all its equivalent wavevectors together. The modes nearest Γ also stand for the longer waves that the mesh misses, so their shares, and those of the lowest frequencies, depend on the mesh. The four-phonon rates are sampled at random, so the lifetime and share of a mode that is scattered mostly that way can be far off.", "Tunnelling between branches is in the conductivity, and is left out of the shares of the heat and of the medians.", "Wavevectors q are in the reciprocal axes of the conventional cell.", "The remaining notes are on the crystal's structure and ground state.", "The gap in r²SCAN+rVV10 is typically 20 to 30% too narrow, by our tests."], "caution": "Some of these results are doubtful; see the notes after them.", "structure": {"cell": {"a": 7.272, "b": 8.601, "c": 9.633}, "sites": [["Cs", "4g", 0, 0.2681, 0], ["P", "4i", 0, 0, 0.3364], ["Se", "4h", 0, 0.1964, 0.5], ["S", "8m", 0.2339, 0, 0.2314]], "relaxed_in": "r²SCAN+rVV10", "starting_structure": "a calculated one, made by putting other elements into a structure from the Materials Project or the Crystallography Open Database and relaxing it with the learned potential PET-OMat"}, "values": {"conductivity_W_per_m_K": 0.73, "conductivity_by_axis_W_per_m_K": {"a": 1.1, "b": 0.42, "c": 0.63}, "isotopically_pure_conductivity_W_per_m_K": 0.74, "conductivity_in_100_nm_grains_W_per_m_K": 0.63, "conductivity_by_axis_within_one_100_nm_grain_W_per_m_K": {"a": 1.0, "b": 0.34, "c": 0.53}, "frequency_below_which_heat_is_carried_in_100_nm_grains_cm-1": {"50%": 33, "90%": 202}, "percent_of_heat_by_the_lowest_three_branches_in_100_nm_grains": 61, "lattice_thermal_diffusivity_mm2_per_s": 0.6, "isochoric_heat_capacity_MJ_per_m3_K": 1.22, "heat_carriers": {"median_free_path_nm": 8.9, "median_speed_km_per_s": 1.6, "median_lifetime_ps": 4.6, "percent_of_heat_capacity_that_carries_half_the_heat": 1.9}, "heat_carriers_along_the_best_direction": {"median_speed_km_per_s": 1.7, "median_lifetime_ps": 3.8, "percent_of_heat_capacity_that_carries_half_the_heat": 1.4}, "heat_carriers_along_the_worst_direction": {"median_speed_km_per_s": 1.0, "median_lifetime_ps": 9.3, "percent_of_heat_capacity_that_carries_half_the_heat": 0.35}, "frequency_below_which_heat_is_carried_cm-1": {"50%": 28, "90%": 93}, "percent_of_heat_by_frequency_cm-1": {"0 to 100": 90, "100 to 200": 1, "200 to 300": 0, "300 to 400": 2, "400 to 500": 1, "500 to 600": 5, "over 600": 1}, "percent_of_heat_by_branch": {"1": 19, "2": 25, "3": 21, "4": 11, "5": 5, "6": 4, "7 to 30": 14}, "modes_that_carry_the_most_heat": [{"branch": 3, "at": "q = (0, 0, 1/7)", "equivalent_wavevectors": 2, "frequency_cm-1": 13, "speed_km_per_s": 2.6, "lifetime_ps": 45, "percent_of_heat": 2.6}, {"branch": 3, "at": "q = (0, 1/7, 0)", "equivalent_wavevectors": 2, "frequency_cm-1": 12, "speed_km_per_s": 2.1, "lifetime_ps": 47, "percent_of_heat": 2.1}, {"branch": 3, "at": "q = (1/9, 0, 1/7)", "equivalent_wavevectors": 4, "frequency_cm-1": 19, "speed_km_per_s": 2.9, "lifetime_ps": 16, "percent_of_heat": 2.1}, {"branch": 1, "at": "q = (0, 1/7, 1/7)", "equivalent_wavevectors": 4, "frequency_cm-1": 8, "speed_km_per_s": 1.1, "lifetime_ps": 100, "percent_of_heat": 2.0}, {"branch": 3, "at": "q = (1/9, 0, 0)", "equivalent_wavevectors": 2, "frequency_cm-1": 17, "speed_km_per_s": 3.2, "lifetime_ps": 21, "percent_of_heat": 1.9}, {"branch": 3, "at": "q = (1/9, 1/7, 0)", "equivalent_wavevectors": 4, "frequency_cm-1": 18, "speed_km_per_s": 2.9, "lifetime_ps": 12, "percent_of_heat": 1.6}, {"branch": 2, "at": "q = (1/9, 0, 1/7)", "equivalent_wavevectors": 4, "frequency_cm-1": 13, "speed_km_per_s": 1.9, "lifetime_ps": 24, "percent_of_heat": 1.4}, {"branch": 2, "at": "q = (1/9, 1/7, 0)", "equivalent_wavevectors": 4, "frequency_cm-1": 13, "speed_km_per_s": 1.7, "lifetime_ps": 29, "percent_of_heat": 1.3}], "heat_capacity_weighted_anharmonic_linewidth_percent_of_frequency": 4.5, "cubic_forces_at_classical_thermal_displacements_percent_of_harmonic": 19, "four_phonon_percent_of_heat_carrying_phonons_scattering": 20, "tunnelling_percent_of_conductivity": 12}, "ground_state": {"method": "r²SCAN+rVV10", "program": "dft", "energy_above_hull_meV_per_atom": 5, "magnetic_order": "none"}, "notes_on_the_results": {"notes": ["The conductivity would be 50% higher without four-phonon scattering, and 1% lower in the relaxation-time approximation. The rise without four-phonon scattering is more than those collisions' share suggests, partly since it rests on modes with little other scattering, which are sampled coarsely.", "Our own correction for the longest sound waves, which phono3py's mesh samples poorly, gives 8% of the conductivity.", "The grains' walls are taken to scatter every phonon. The conductivity in grains includes 0.09 W/(m K) of tunnelling, which was calculated again with the walls' scattering added to the modes' widths. The values by axis within one grain include tunnelling.", "Tunnelling isn't calculated again for the mean values without four-phonon scattering and with one isotope of each element, but is held at 0.09 W/(m K).", "By the fitted force constants, the lowest optical mode at Γ is 32 cm⁻¹, with 64% of its kinetic energy on Cs, 20% on S and 13% on Se; and the lowest mode of the waves that double the cell, at q = (0, 1/2, 1/2), is 21 cm⁻¹, moving the atoms mostly along a, with 44% of its kinetic energy on Cs, 36% on Se and 13% on S. Under 40 cm⁻¹ the fit can be off by tens of cm⁻¹, and can hide a weak instability. A mode can be low because its atoms are heavy, so these shares needn't show which atom is held most loosely.", "At 300 K its phonons are strongly damped. Heat then also shifts their frequencies, which is left out, and can change the value by a third or more.", "A separate calculation of its harmonic spectrum, by frozen waves, found no imaginary mode at its own wavevectors."]}, "run_times": {"this_property": ["Drawing of randomly displaced supercells: 2 s on 4 vCPUs (AMD EPYC).", "r²SCAN+rVV10 single point, 132 runs: from 4 s (30 atoms, 9 k-points) to 38 s (50 atoms, 6 k-points) on 16 vCPUs, summing to 30 min.", "r²SCAN DFPT permittivity and Born charges with their ground state (10 atoms, 72 k-points, further k-points of its own for the field's response): 19 s on 16 vCPUs (Intel Xeon).", "phono3py and FourPhonon, phonon Boltzmann transport with three-phonon scattering and randomly sampled four-phonon processes, after a fit of force constants to given forces (10 atoms, 882 three-phonon q-points): 2.6 min on 16 vCPUs (AMD EPYC).", "Together these used 8.7 vCPU-hours."]}}